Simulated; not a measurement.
{"formula": "PtS2", "space_group": "R-3m", "property": "point defect", "of": {"defect": "interstitial Pt"}, "method": {"name": "r²SCAN+rVV10 supercell at one k-point, searched from several starting structures in PBEsol, corrected for its size, and set against HSE06's band edges", "program": "VASP 6.6.1, with our DFT code for the band edges and the permittivity, and pydefect 0.10.1 for the correction"}, "notes": ["Charges from +4 to −2 were calculated, in a supercell of 48 atoms whose images lie 10.2 Å apart. There, at one mean-value k-point, away from Γ, VASP relaxed ten defect structures with PBEsol, and then, with r²SCAN+rVV10, the best at each charge that the defect held. A relaxation stops, often at its first step in the second functional, once it is predicted to gain under 4 meV more in the first or 8 meV in the second, and that gain is counted. One that runs out of steps may have up to 50 meV left. The size correction (after Kumagai and Oba) uses a static permittivity of 4.1 to 13.3 by axis.", "Where Pt has a partly filled d or f shell, its levels are less sure, since r²SCAN misplaces such a shell.", "The remaining notes are on the crystal's structure and ground state.", "The gap in r²SCAN+rVV10 is typically 20 to 30% too narrow, by our tests."], "caution": "Some of these results are doubtful; see the notes after them.", "values": {"host_band_gap_eV": 2.07, "stable_charges": [2, 1, 0], "transition_levels": [{"charges": "+2/+1", "above_valence_band_eV": 0.89, "below_conduction_band_eV": 1.18}, {"charges": "+1/0", "above_valence_band_eV": 1.16, "below_conduction_band_eV": 0.91}], "formation_energy_with_fermi_level_at_valence_band_top_eV": {"+2": -0.04, "+1": 0.85, "0": 2.02, "-1": 4.19}, "formation_energy_with_fermi_level_in_mid_gap_eV": 1.89, "growth_for_these_energies": {"favours_the_defect": "most", "chemical_potentials_from_elements_at_0_K_eV": {"Pt": -0.85}, "in_equilibrium_with": ["solid PtS from the Materials Project"]}, "opposite_growth": {"chemical_potentials_from_elements_at_0_K_eV": {"Pt": -1.22}, "in_equilibrium_with": ["elemental S"], "adds_to_formation_energy_eV": 0.36}, "unpaired_electrons": {"+2": 0, "+1": 1, "0": 0}, "capture_of_a_carrier": {"charge_before": 0, "captures": "hole", "zero_phonon_line_eV": 1.16, "relaxation_energy_eV": 0.07, "mean_phonon_energy_meV": null, "huang_rhys_factor": null, "classical_barrier_to_nonradiative_capture_eV": null, "emission_peak_if_radiative_eV": 1.09, "emission_width_at_300_K_eV": 0.14}}, "structure": {"cell": {"a": 3.523, "c": 18.561}, "sites": [["Pt", "3a", 0, 0, 0], ["S", "6c", 0, 0, 0.4005]], "relaxed_in": "r²SCAN+rVV10", "starting_structure": "a calculated one from the Alexandria database"}, "ground_state": {"method": "r²SCAN+rVV10", "program": "our DFT code", "energy_above_hull_meV_per_atom": 38, "magnetic_order": "none"}, "notes_on_the_results": {"notes": ["Aligned by the mean electrostatic potential, HSE06's valence-band top lies 0.30 eV below r²SCAN+rVV10's, and its conduction-band bottom 0.28 eV above r²SCAN+rVV10's, whose gap is 1.49 eV with the supercell's settings. These values leave out spin–orbit coupling, which widens the ground state's gap by 0.03 eV. Unless it is said below, a deep level stays put while those edges move, so its depth changes by that edge's shift.", "No negative state was found to be stable in the gap (though the crossing (0/−2) lies only 0.03 eV inside the conduction band).", "At a charge of +2, it has 4 S at 2.39 Å. At a charge of +1, with one unpaired electron, it has 4 S at 2.41 Å. At a charge of 0, it has 4 S at 2.41 Å.", "At a charge of −2 it or the atoms near it can rearrange, but the best such structure that was found misses being stable by 0.06 eV where it comes nearest: it has 6 S at 2.40 to 2.87 Å.", "From its element at 0 K, whatever else that would form, it costs 0.85 eV less.", "At a charge of 0 the defect can capture a hole from the valence-band top, which frees 1.16 eV. The atoms then move, by 1.3 amu^½ Å in mass-weighted distance, and give 0.07 eV to phonons, so the emission peaks at 1.09 eV. They relax too little within the cell for the phonons' energy to be told from noise, but by a classical estimate the band is 0.14 eV wide at half its height at 300 K. As it came, that energy is 32 meV, for a Huang–Rhys factor of 2.1, which is only for information. The two states' parabolas cross 4.4 eV up, which is the classical barrier to capture without light. Any error in HSE06's gap passes into these energies. With so little relaxation the barrier can't be told from noise either. In our tests in GaN, this method's emission peaks were 0.15 to 0.9 eV too low.", "These numbers aren't settled, and are only for information. With the Fermi level at the valence-band top, the formation energy came out at 6.22 eV at a charge of −2.", "With the Fermi level less than 0.02 eV above the valence-band top its energy is below zero, so it would form until it had pushed the Fermi level back.", "At a charge of −1, where it isn't stable, the last carriers may be the band's own, which only so small a cell holds near the defect. Each charge's spin was chosen at a k-point that splits degenerate levels, and in PBEsol unless another came close there, so a higher one may be the true one. Only the nearest neighbours are listed, so longer bonds may be left out.", "The remaining notes are on the crystal's structure and ground state.", "The crystal lies 38 meV per atom above another structure of this formula, a measured one (COD 1541044) in space group P-3m1."], "on_the_method": {"known_error": "This sort of defect wasn't checked systematically, but donors' levels deeper than 0.1 eV were 0.4 eV from measured ones on average, and anion vacancies' 0.6 eV; formation energies were 0.5 eV off for Schottky and Frenkel pairs, nearly all in halides, and a like calculation of neutral oxygen vacancies was 0.8 eV off."}}, "run_times": {"this_property": ["Our DFT code, r²SCAN single point, 2 runs (3 atoms): 3 s (196 k-points) and 5 s (578 k-points) on 4 vCPUs (AMD EPYC).", "Our DFT code, r²SCAN single point with band energies, 3 runs (3 atoms, 196 k-points): from 3 s (bands at 100 k-points) to 5 s (bands at 70 k-points) on 4 vCPUs (AMD EPYC), summing to 11 s.", "Our DFT code, HSE06 single point with band energies (3 atoms, 196 k-points, bands at 6 k-points): 31 s on 16 vCPUs (AMD EPYC).", "Our DFT code, r²SCAN single point with band energies (3 atoms, 256 k-points, bands at 4 k-points): 5 s on 4 vCPUs (AMD EPYC).", "Our DFT code, r²SCAN DFPT Γ-point phonons, permittivity and Born charges with their ground state (3 atoms, 256 k-points, further k-points of its own for the field's response): 29 s on 4 vCPUs (AMD EPYC).", "pydefect, finite-size charge corrections, 15 runs: 1 to 3 s each on 4 vCPUs, summing to 30 s.", "Its runs, timed or not, include those on the perfect crystal, and any on an element, but not those behind its hull of competing phases."]}}